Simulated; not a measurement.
{"formula": "CuAl2Cr3Se8", "space_group": "R3m", "property": "dielectric response", "method": {"name": "r²SCAN finite displacements for the vibrations and the Born charges, by forces and Berry phases, and PBEsol+U (U = 2.8 eV on Cr) perturbation theory for the electronic permittivity, at 0 K, in its magnetic order", "program": "dft", "known_error": "In our tests on magnetic insulators, nearly all with a U, PBEsol's electronic permittivity on its own structures was typically 17% above the measured one (17 crystals, whose mean errors ran from 5 to 40%), and in CrN, where it stood in as it does here, both permittivities were about 35% above those of one measured film."}, "notes": ["The indices and the reflectance, at normal incidence, hold well below the gap and above the vibrations, and the polarisability is by Clausius and Mossotti's relation. A single permittivity is a mean over directions, and the single index and the reflectance follow from the mean electronic permittivity. The principal indices are listed lowest first, and the birefringence is their spread.", "Tensors have x along a and y in the plane of a and b, and a Born tensor is that of the atom at its site's listed position, with a row for each direction of the field. An element's sites are numbered in the structure's order.", "The listed frequencies are harmonic, at Γ and transverse, with each degenerate set given once. Stability away from Γ wasn't calculated.", "The static permittivity is for a cell that keeps its shape, so it leaves out any part from a piezoelectric strain.", "The remaining notes are on the crystal's structure and ground state.", "r²SCAN can choose the wrong magnetic order, or give one to a crystal that really has none."], "caution": "Some of these results are doubtful; see the notes after them.", "structure": {"cell": {"a": 7.423, "c": 18.18}, "sites": [["Cu", "3a", 0, 0, 0], ["Al", "3a", 0, 0, 0.2502], ["Al", "3a", 0, 0, 0.6331], ["Cr", "9b", 0.1715, 0.8285, 0.4578], ["Se", "3a", 0, 0, 0.383], ["Se", "3a", 0, 0, 0.8677], ["Se", "9b", 0.1576, 0.8424, 0.7124], ["Se", "9b", 0.178, 0.822, 0.2069]], "relaxed_in": "r²SCAN", "starting_structure": "a calculated one, made by putting other elements into a structure from the Materials Project or the Crystallography Open Database and relaxing it with the learned potential PET-OMat"}, "values": {"static_permittivity": 14.8, "electronic_permittivity": 12.2, "ionic_permittivity": 2.67, "refractive_index": 3.49, "principal_refractive_indices": [3.488, 3.488, 3.491], "birefringence": 0.003, "reflectance_below_the_gap": 0.307, "electronic_polarisability_Å3_per_formula_unit": 54.4, "static_permittivity_tensor": [[14.7, 0, 0], [0, 14.7, 0], [0, 0, 15.1]], "electronic_permittivity_tensor": [[12.2, 0, 0], [0, 12.2, 0], [0, 0, 12.2]], "born_charges_e": [{"site": "Cu", "mean": 0.72, "tensor": [[0.71, 0, 0], [0, 0.71, 0], [0, 0, 0.76]]}, {"site": "Al1", "mean": 3.03, "tensor": [[2.83, 0, 0], [0, 2.83, 0], [0, 0, 3.45]]}, {"site": "Al2", "mean": 2.97, "tensor": [[2.25, 0, 0], [0, 2.25, 0], [0, 0, 4.41]]}, {"site": "Cr", "mean": 1.94, "tensor": [[2.5, -0.51, -0.25], [-0.51, 1.91, 0.14], [-0.19, 0.11, 1.41]]}, {"site": "Se1", "mean": -1.98, "tensor": [[-1.66, 0, 0], [0, -1.66, 0], [0, 0, -2.64]]}, {"site": "Se2", "mean": -1.0, "tensor": [[-1.2, 0, 0], [0, -1.2, 0], [0, 0, -0.6]]}, {"site": "Se3", "mean": -1.25, "tensor": [[-1.06, -0.2, 0.08], [-0.2, -1.28, -0.05], [0.1, -0.06, -1.42]]}, {"site": "Se4", "mean": -1.94, "tensor": [[-2.19, 0.3, 0.41], [0.3, -1.84, -0.23], [0.44, -0.25, -1.79]]}], "infrared_active_frequencies_cm-1": [93, 97, 99, 118, 123, 134, 145, 149, 172, 173, 198, 198, 213, 231, 239, 247, 263, 272, 289, 308, 318, 340, 349], "permittivity_that_each_adds": [0.23, 0.0, 0.03, 0.02, 0.02, 0.0, 0.01, 0.03, 0.04, 0.01, 0.0, 0.0, 0.04, 0.01, 0.01, 0.0, 0.53, 0.37, 0.03, 0.65, 0.0, 0.15, 0.46], "other_optical_frequencies_cm-1": [99, 142, 243], "highest_polar_longitudinal_frequency_cm-1": 371}, "ground_state": {"method": "r²SCAN", "program": "dft", "energy_above_hull_meV_per_atom": 7, "magnetic_order": "antiferromagnetic"}, "notes_on_the_results": {"notes": ["Perturbation theory here doesn't take r²SCAN with spin, so the electronic permittivity is PBEsol+U's, on the same structure. HSE06 gave no electronic permittivity. The response to a field didn't converge with the k-points of our usual mesh, and no finer one was run. So PBEsol stood in for HSE06, with a U of 2.8 eV on Cr. In our tests PBEsol+U's value was 8 to 34% above HSE06's in seven magnets, and 81% in one with a narrow gap, so it doesn't compare well with another crystal's in HSE06.", "Of the 2.67 that the ions add to the mean permittivity, 0.65 comes from the vibration at 308 cm⁻¹ (kinetic energy 49% Al, 27% Se and 24% Cr), 0.53 from that at 263 cm⁻¹ (71% Cr and 24% Se) and 0.46 from that at 349 cm⁻¹ (84% Al and 11% Se). The lowest vibration that adds 0.1 or more is at 93 cm⁻¹ (60% Se, 19% Cu and 11% Cr), and adds 0.23. The polar vibrations' mean frequency, weighted by what each adds and taken over inverse squares, is 206 cm⁻¹.", "The lowest optical vibration's kinetic energy is 60% Se, 19% Cu and 11% Cr, and the highest one's 84% Al and 11% Se.", "With so narrow a gap the electronic permittivity can be far off.", "For comparison, the crystal was relaxed again and calculated wholly in PBEsol, with a U of 2.8 eV on Cr. Its volume there is 1.1% smaller. Its gap on the k-mesh is then 0.62 eV. That gives a mean electronic permittivity of 12.23 and a static one of 14.5, with the lowest vibration at 85 cm⁻¹. That relaxation, and any run in PBEsol with phonons or Berry phases, count in this record's times, but not in its values.", "The remaining notes are on the crystal's structure and ground state.", "Without a U, the gap in r²SCAN of a compound with moments on an open d shell can be several times too narrow."]}, "run_times": {"this_property": ["r²SCAN finite-difference Γ-point phonons with their ground state (28 atoms, 49 k-points, spin-polarised): 15 min on 16 vCPUs (AMD EPYC).", "r²SCAN single point with Berry-phase polarisation, 23 runs (28 atoms, 5×5×5 k-mesh, spin-polarised): 45 s to 3.3 min each on 16 vCPUs (AMD EPYC), summing to 52 min.", "HSE06 single point (28 atoms, 25 k-points, spin-polarised): 2.2 min on 16 vCPUs (AMD EPYC).", "HSE06 DFPT permittivity and Born charges with their ground state (28 atoms, 25 k-points, spin-polarised): 2.4 h on 32 vCPUs (AMD EPYC).", "PBEsol+U single point, 2 runs (28 atoms, spin-polarised): 18 s (25 k-points) and 25 s (64 k-points) on 4 vCPUs.", "PBEsol+U single point, 2 runs (28 atoms, spin-polarised): 12 s (64 k-points) and 25 s (128 k-points) on 16 vCPUs (AMD EPYC).", "PBEsol+U single point with band energies, 2 runs (28 atoms, 64 k-points, spin-polarised): 47 s (bands at 28 k-points) and 65 s (bands at 46 k-points) on 16 vCPUs (AMD EPYC).", "PBEsol+U single point with band energies, 2 runs (28 atoms, 64 k-points, spin-polarised): 1.9 min (bands at 28 k-points) and 4.3 min (bands at 46 k-points) on 4 vCPUs.", "PBEsol+U DFPT permittivity and Born charges with their ground state (28 atoms, 49 k-points, further k-points of its own for the field's response, spin-polarised): 5.8 min on 16 vCPUs (AMD EPYC).", "PBEsol+U relaxation (28 atoms, 32 k-points, spin-polarised, 5 steps): 55 s on 4 vCPUs (Intel Xeon 6975P-C).", "PBEsol+U DFPT Γ-point phonons, permittivity and Born charges with their ground state (28 atoms, 64 k-points, further k-points of its own for the field's response, spin-polarised): 9.2 min on 16 vCPUs (AMD EPYC).", "Together these used 99 vCPU-hours."]}}